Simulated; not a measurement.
{"material": "amorphous SiO₂/largely crystalline HfO₂ with an oxide layer of Tb", "family": "dipole layers between amorphous silica and largely crystalline hafnia", "design": {"dopant": "Tb", "codopant": null, "share": 50}, "added_cations_1e14_per_cm2": {"Tb": 7.26}, "method": "Learned potentials made this structure. NEP89 quenched the two films, and PET-MAD relaxed them, and then, with every mass set to 25 u, melted the middle of the stack at 5000 K, held it at 3200 K for 4.5 ps, cooled it to 1400 K in 9 ps and then to 100 K, and relaxed it. r²SCAN in our DFT code at 500 eV (PAW, Γ point, dipole correction) then relaxed it for up to 12 steps, towards 0.12 eV/Å. Atoms tagged 0 stayed where the potentials put them, and those tagged 2 moved as one body. The undoped stacks' and crystalline oxides' values were calculated beforehand in our DFT code, with the same PAW files. A threshold shift is the vacuum step of a blank, which is the same stack with a layer of HfO₂, less this stack's. The learned potential is poor for open 4f shells, so it melted Y in place of Tb, and only the DFT relaxation tells the two apart. There Tb is trivalent, with its 4f electrons held in the core, so their levels are left out of the gap.", "check_against_measurements": "This method missed its check: for six elements, differences between mean shifts were 0.32 V off, where 0.25 was allowed and predicting no change gives 0.44. That supports a large change's direction, and not its size. The other quantities are unchecked. No measured shift was compared for Tb.", "limits": "There is no silicon channel, gate metal or fixed charge, and the layer was put at the interface by hand. The potentials have no explicit long-range electrostatics. PET-MAD's energies favour large dipoles more than r²SCAN's do, so it probably exaggerates differences between layers. The slab's free faces can set its gap. The melt's height is fixed by an assumed volume for each oxide, which the added thickness mostly repeats.", "note": "This is one small glass. Its step scatters from glass to glass by 0.6 to 1.2 V, depending on the layer, so only the mean of many is a prediction. A state's shares are as our DFT code divides it among the atoms, and another division would give other shares.", "caution": "Some of these results are doubtful; see the notes after them.", "zero_of_the_shifts": "The blank only adds HfO₂ to HfO₂, which should shift nothing, yet its vacuum step lies 0.26 ± 0.05 V from that of the stack with no layer, for an unknown cause. So the zero of these shifts is unsure by about that much, and those from the blank were mostly more negative than the measured ones.", "threshold_shift_of_all_cells_V": {"mean": -0.387, "standard_error": 0.08, "cells": 128, "mean_from_the_stack_with_no_layer": -0.123}, "r2SCAN": {"vacuum_step_hafnia_less_silica_eV": -0.04, "slab_gap_eV": 3.455, "highest_filled_state_shares": {"Si": 0.0, "O": 0.95, "Hf": 0.05, "Tb": 0.0}, "lowest_empty_state_shares": {"Si": 0.04, "O": 0.51, "Hf": 0.02, "Tb": 0.43}, "threshold_shift_V": -1.352, "largest_force_left_eV_per_angstrom": 0.44, "dopants": {"Tb": {"effective_coordination_number": 4.88, "oxygen_bond_angstrom": 2.252, "share_of_its_oxygens_on_Si": 0.58, "share_of_its_oxygens_on_Hf": 0.52}}, "Si_O_Si_bridges": 41, "oxygens_on_one_Si": 14, "O_O_bonds": 0}, "structure_from_the_learned_potentials": {"cell_angstrom": [10.5, 10.5, 29.0], "elements": "Si O O O O O O O O O Si Si O Si O O O O O Si O O Si Si Si O O Si O O O O O Si Si Si Si O O O Si O Si O O Si O Si O O O O O O O Si Si O O Si O Si Si O O Si O O O O O Si Hf Hf O Hf Hf O O O Hf O Hf O O O O O O O O O O O Hf Hf O O O O O O O O O O O Hf O O O Hf O Hf Hf O Hf O O Hf O Hf Hf O O Hf O O Hf O O Hf Hf O Hf O O O Hf O Hf O O Hf O Tb O O Tb Tb O O Tb Tb O O O Tb O Tb Tb O O O", "tags": "01001000000011111010000110011010001111010101011010101011001001100001111011121212221222222221112211222112122112121211121212221112211121211112122111111111111111111111", "positions_angstrom": [[1.001, 0.464, 6.115], [1.103, 9.389, 9.885], [0.733, 9.462, 5.488], [10.414, 1.648, 5.774], [1.291, 8.442, 12.633], [9.079, 9.995, 8.452], [3.467, 5.588, 7.327], [7.79, 6.24, 5.127], [2.524, 7.428, 5.502], [0.857, 7.606, 7.44], [3.625, 1.691, 6.579], [9.263, 5.832, 5.71], [8.991, 1.869, 12.33], [4.754, 1.566, 11.936], [0.388, 6.067, 14.139], [7.803, 1.289, 14.702], [9.859, 8.052, 11.04], [1.061, 4.887, 7.677], [8.009, 9.952, 12.996], [0.24, 6.236, 8.07], [2.949, 3.075, 7.065], [9.174, 3.035, 7.807], [0.988, 7.881, 5.838], [9.383, 5.101, 10.506], [2.729, 5.552, 10.877], [4.939, 6.402, 5.179], [7.831, 2.153, 5.749], [9.342, 2.119, 10.749], [10.378, 6.013, 9.624], [4.55, 7.909, 7.259], [4.81, 1.611, 10.299], [6.599, 3.22, 7.807], [0.977, 0.293, 7.721], [2.572, 4.368, 7.94], [7.809, 1.032, 13.108], [0.117, 10.365, 9.03], [0.952, 8.165, 10.979], [7.196, 9.063, 10.299], [10.41, 6.859, 5.117], [5.632, 8.314, 12.115], [3.802, 6.824, 6.294], [7.944, 2.239, 9.952], [9.294, 2.764, 6.183], [8.058, 4.781, 9.59], [5.089, 1.95, 5.911], [5.584, 8.512, 10.541], [2.834, 4.523, 9.545], [7.906, 3.385, 8.784], [4.167, 5.732, 11.602], [3.947, 0.714, 7.812], [3.83, 0.449, 12.617], [9.305, 6.053, 7.334], [10.345, 1.069, 10.105], [6.349, 5.993, 7.289], [2.084, 7.064, 10.516], [3.201, 2.941, 13.977], [7.565, 9.588, 8.783], [6.233, 4.165, 5.352], [9.458, 8.02, 14.056], [6.339, 5.727, 5.682], [6.504, 0.295, 8.557], [4.948, 0.487, 9.086], [0.606, 7.669, 13.972], [2.498, 0.951, 5.667], [7.126, 8.416, 7.764], [6.422, 2.822, 6.22], [9.533, 4.225, 5.457], [1.734, 4.881, 11.92], [5.606, 7.194, 9.589], [3.469, 4.404, 14.644], [4.592, 9.596, 9.875], [5.906, 7.376, 7.994], [0.239, 0.889, 17.502], [8.846, 3.222, 19.478], [9.096, 5.624, 11.981], [8.807, 7.055, 23.454], [6.558, 5.712, 17.459], [1.803, 8.309, 21.87], [3.349, 4.451, 20.269], [1.806, 0.334, 22.064], [3.556, 9.721, 22.353], [5.305, 8.309, 21.872], [5.364, 8.404, 19.715], [0.059, 5.905, 23.878], [3.556, 3.098, 23.825], [8.806, 5.582, 22.068], [0.056, 8.345, 23.826], [5.304, 3.058, 21.868], [7.052, 3.097, 23.824], [7.055, 8.347, 23.829], [3.557, 0.658, 23.878], [1.949, 1.686, 18.209], [7.033, 6.313, 13.511], [7.898, 4.276, 17.937], [3.556, 4.47, 22.353], [0.056, 9.72, 22.356], [1.977, 9.684, 18.006], [3.635, 1.959, 15.207], [0.056, 3.096, 23.823], [7.055, 0.658, 23.883], [1.806, 3.06, 21.868], [7.378, 1.677, 19.437], [0.31, 0.449, 15.566], [3.556, 5.907, 23.881], [3.765, 1.889, 20.014], [8.805, 8.309, 21.872], [5.308, 0.334, 22.064], [3.595, 0.478, 18.56], [7.097, 4.105, 20.318], [5.305, 5.584, 22.065], [0.163, 4.076, 20.07], [7.055, 9.72, 22.358], [3.675, 7.245, 20.011], [1.807, 7.054, 23.452], [5.649, 2.8, 19.709], [8.039, 6.484, 16.322], [8.678, 6.05, 14.58], [8.805, 0.333, 22.069], [4.456, 6.352, 16.971], [5.306, 1.805, 23.452], [1.737, 2.432, 13.539], [8.806, 1.805, 23.453], [5.305, 7.055, 23.454], [7.054, 5.908, 23.878], [6.373, 6.927, 18.973], [1.864, 8.446, 19.694], [4.684, 9.302, 18.017], [0.056, 0.657, 23.879], [1.807, 1.806, 23.451], [1.916, 7.007, 18.247], [9.087, 10.114, 17.709], [3.492, 5.742, 18.686], [7.054, 4.471, 22.353], [10.026, 1.441, 19.625], [0.057, 4.47, 22.353], [9.66, 2.528, 17.393], [6.974, 9.591, 20.221], [6.745, 8.992, 15.352], [8.762, 10.392, 19.664], [1.808, 5.584, 22.062], [1.957, 3.109, 19.696], [3.552, 8.348, 23.823], [8.805, 3.059, 21.87], [4.251, 3.454, 16.635], [2.632, 4.084, 17.81], [8.092, 7.914, 12.126], [10.066, 3.586, 10.785], [4.331, 2.992, 12.695], [3.138, 8.189, 16.613], [0.262, 4.062, 13.076], [5.188, 4.331, 18.392], [3.458, 9.73, 20.228], [5.484, 9.719, 13.905], [2.081, 0.078, 14.241], [4.92, 1.867, 17.714], [1.387, 8.384, 15.156], [3.734, 9.556, 15.062], [8.644, 9.674, 15.477], [6.293, 1.307, 12.516], [5.134, 5.226, 13.36], [8.011, 3.027, 16.111], [6.0, 4.188, 15.815], [9.026, 4.111, 14.576], [0.04, 9.358, 20.163]]}, "structure_after_r2SCAN": {"cell_angstrom": [10.5, 10.5, 29.0], "elements": "Si O O O O O O O O O Si Si O Si O O O O O Si O O Si Si Si O O Si O O O O O Si Si Si Si O O O Si O Si O O Si O Si O O O O O O O Si Si O O Si O Si Si O O Si O O O O O Si Hf Hf O Hf Hf O O O Hf O Hf O O O O O O O O O O O Hf Hf O O O O O O O O O O O Hf O O O Hf O Hf Hf O Hf O O Hf O Hf Hf O O Hf O O Hf O O Hf Hf O Hf O O O Hf O Hf O O Hf O Tb O O Tb Tb O O Tb Tb O O O Tb O Tb Tb O O O", "tags": "01001000000011111010000110011010001111010101011010101011001001100001111011121212221222222221112211222112122112121211121212221112211121211112122111111111111111111111", "positions_angstrom": [[1.001, 0.464, 6.115], [1.114, 9.36, 9.844], [0.733, 9.462, 5.488], [10.414, 1.648, 5.774], [1.248, 8.229, 12.463], [9.079, 9.995, 8.452], [3.467, 5.588, 7.327], [7.79, 6.24, 5.127], [2.524, 7.428, 5.502], [0.857, 7.606, 7.44], [3.625, 1.691, 6.579], [9.263, 5.832, 5.71], [9.087, 1.711, 12.319], [4.922, 1.559, 11.733], [0.463, 5.788, 14.031], [7.549, 1.035, 14.587], [9.776, 8.022, 10.825], [1.061, 4.887, 7.677], [8.257, 9.79, 12.971], [0.24, 6.236, 8.07], [2.949, 3.075, 7.065], [9.174, 3.035, 7.807], [0.988, 7.881, 5.838], [9.405, 5.05, 10.548], [2.718, 5.519, 10.813], [4.939, 6.402, 5.179], [7.831, 2.153, 5.749], [9.354, 2.074, 10.75], [10.371, 5.921, 9.606], [4.55, 7.909, 7.259], [4.884, 1.692, 10.124], [6.599, 3.22, 7.807], [0.977, 0.293, 7.721], [2.572, 4.368, 7.94], [7.886, 0.829, 13.017], [0.118, 10.347, 9.02], [0.869, 8.056, 10.816], [7.168, 9.108, 10.293], [10.41, 6.859, 5.117], [5.601, 8.428, 12.147], [3.802, 6.824, 6.294], [7.972, 2.218, 9.938], [9.294, 2.764, 6.183], [8.066, 4.749, 9.634], [5.089, 1.95, 5.911], [5.546, 8.559, 10.573], [2.876, 4.461, 9.524], [7.906, 3.385, 8.784], [4.111, 5.831, 11.553], [3.947, 0.714, 7.812], [3.925, 0.512, 12.413], [9.305, 6.053, 7.334], [10.392, 1.066, 10.081], [6.349, 5.993, 7.289], [2.013, 6.97, 10.337], [3.546, 2.635, 13.788], [7.565, 9.588, 8.783], [6.233, 4.165, 5.352], [9.506, 7.734, 13.832], [6.339, 5.727, 5.682], [6.504, 0.295, 8.557], [4.96, 0.476, 9.042], [0.625, 7.382, 13.8], [2.498, 0.951, 5.667], [7.126, 8.416, 7.764], [6.422, 2.822, 6.22], [9.533, 4.225, 5.457], [1.748, 4.785, 11.842], [5.619, 7.238, 9.597], [3.479, 4.106, 14.524], [4.565, 9.623, 9.852], [5.906, 7.376, 7.994], [0.397, 0.7, 17.149], [9.079, 3.143, 19.125], [9.131, 5.642, 11.989], [9.011, 6.955, 23.093], [6.787, 5.652, 17.022], [2.007, 8.21, 21.508], [3.594, 4.37, 19.919], [2.011, 0.235, 21.703], [3.76, 9.622, 21.992], [5.51, 8.21, 21.51], [5.486, 8.39, 19.381], [0.263, 5.806, 23.516], [3.76, 2.999, 23.464], [9.01, 5.483, 21.707], [0.26, 8.245, 23.465], [5.509, 2.959, 21.507], [7.256, 2.998, 23.463], [7.26, 8.248, 23.468], [3.762, 0.559, 23.517], [2.119, 1.636, 17.736], [7.03, 6.156, 13.336], [8.164, 4.296, 17.565], [3.76, 4.37, 21.992], [0.26, 9.62, 21.995], [2.081, 9.592, 17.688], [4.459, 1.826, 14.865], [0.261, 2.997, 23.461], [7.259, 0.558, 23.522], [2.011, 2.96, 21.507], [7.587, 1.597, 19.024], [0.312, 0.243, 15.224], [3.761, 5.808, 23.519], [3.906, 1.802, 19.631], [9.009, 8.21, 21.51], [5.512, 0.234, 21.703], [3.728, 0.406, 18.17], [7.31, 3.992, 19.941], [5.509, 5.484, 21.704], [0.371, 3.995, 19.697], [7.26, 9.621, 21.997], [3.837, 7.19, 19.751], [2.012, 6.955, 23.09], [5.854, 2.688, 19.376], [8.222, 6.643, 15.957], [8.734, 5.755, 14.262], [9.009, 0.234, 21.708], [4.588, 6.141, 16.45], [5.511, 1.706, 23.091], [2.026, 2.116, 13.55], [9.01, 1.706, 23.092], [5.51, 6.956, 23.093], [7.259, 5.809, 23.517], [6.183, 6.755, 18.558], [2.043, 8.336, 19.367], [4.802, 9.216, 17.647], [0.261, 0.558, 23.518], [2.011, 1.707, 23.09], [2.19, 6.884, 17.96], [9.238, 9.934, 17.44], [3.88, 5.71, 18.412], [7.259, 4.371, 21.992], [10.238, 1.343, 19.283], [0.261, 4.371, 21.991], [9.82, 2.363, 17.068], [7.161, 9.482, 19.843], [6.527, 8.803, 15.202], [8.968, 10.306, 19.381], [2.013, 5.485, 21.7], [2.177, 3.052, 19.29], [3.756, 8.249, 23.462], [9.009, 2.96, 21.508], [4.474, 3.419, 16.362], [2.901, 4.046, 17.536], [8.003, 7.837, 12.044], [10.063, 3.539, 10.859], [4.534, 3.007, 12.461], [3.252, 8.052, 16.306], [0.532, 3.739, 13.147], [5.47, 4.218, 18.032], [3.649, 9.657, 19.855], [5.417, 10.208, 14.129], [1.867, -0.255, 13.769], [5.158, 1.766, 17.403], [1.452, 8.105, 14.937], [3.517, 9.737, 14.93], [8.532, 9.088, 15.437], [6.449, 1.153, 12.251], [5.043, 5.341, 13.376], [8.042, 2.742, 15.94], [6.24, 4.212, 15.49], [9.103, 3.825, 14.399], [0.235, 9.271, 19.826]]}, "notes_on_the_results": {"known_limit": "Where our DFT code holds a lanthanide's 4f shell in the core, it uses pslibrary's PAW files with an added f projector. That projector was set by agreement with VASP, so a repeat in VASP isn't wholly independent. "}, "run_times": ["melt and quench of 2 cells with the learned potential PET-MAD, 64 runs (164 atoms): 2,140 to 5,360 s each on 4 vCPUs (AMD EPYC, Intel Xeon).", "r²SCAN relaxation in our DFT code, 128 runs (164 atoms): 125 to 1,209 s each on 16 vCPUs (AMD EPYC, Intel Xeon).", "HSE06 single point in our DFT code, 4 runs (164 atoms): 485 to 1,834 s each on 16 vCPUs (AMD EPYC, Intel Xeon)."]}